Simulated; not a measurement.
{"formula": "FeNi2Al4", "space_group": "R-3m", "property": "Bader charges", "method": {"name": "r²SCAN, with Bader's analysis of the density", "program": "our DFT code", "known_error": "In our tests on over 100 crystals, our DFT code's and VASP's mean charges of an element differed by 0.01 e in the median, and by about 0.3 e at most, in perchlorates, where our DFT code's match a calculation with all the electrons."}, "notes": ["Sites are numbered by element in the order of the structure's list, and are given only where an element's atoms differ by 0.05 e or more.", "A Bader charge is not an oxidation state: in a salt it's usually smaller, and in an alloy it also counts how the atoms share the space.", "Our own script averages the atoms' charges, and gives any maximum of the density on a bond between two like atoms of a non-metal or metalloid to those atoms.", "Electrons between the atoms, as in an electride, count as an atom's unless the density has a maximum there.", "The remaining notes are on the crystal's structure and ground state.", "r²SCAN puts the magnetic metals Cr, Fe and Co too low in energy beside many of their compounds, so one that has been made can seem unstable, most of all where that element is among its competing phases.", "A non-collinear magnetic order, of which none was calculated, may be lower.", "r²SCAN can give a metal moments that are too large, or that the real one lacks, and can choose the wrong order."], "caution": "The crystal's structure or ground state is in some doubt; see the notes after the results.", "values": {"mean_charges_e": {"Fe": -1.33, "Ni": -2.78, "Al": 1.72}, "charges_of_unlike_sites_e": {"Al1": 1.68, "Al2": 1.77}, "mean_basin_volumes_Å3": {"Fe": 16.4, "Ni": 23.3, "Al": 7.2}}, "structure": {"cell": {"a": 4.038, "c": 19.517}, "sites": [["Fe", "3a", 0, 0, 0], ["Ni", "6c", 0, 0, 0.2537], ["Al", "6c", 0, 0, 0.129], ["Al", "6c", 0, 0, 0.3803]], "relaxed_in": "r²SCAN", "starting_structure": "a calculated one from the Alexandria database"}, "ground_state": {"method": "r²SCAN", "program": "our DFT code", "energy_above_hull_meV_per_atom": 19, "magnetic_order": "antiferromagnetic"}, "notes_on_the_results": {"notes": ["The remaining notes are on the crystal's structure and ground state.", "In its magnetic order, a distortion strains the crystal by up to 1.7% and shifts atoms by up to 0.06 Å, which is averaged out in the structure that is given."]}, "run_times": {"this_property": ["Our DFT code, r²SCAN single point with Bader charges (14 atoms, 490 k-points, spin-polarised): 57 s on 16 vCPUs (AMD EPYC)."]}}